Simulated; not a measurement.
{"formula": "ZrAuZn11", "space_group": "C2/m", "property": "electric field gradients and quadrupole couplings", "method": {"name": "r²SCAN", "program": "dft", "known_error": "These runs use's own PAW data, which differ from the ground state's."}, "notes": ["The gradients are for atoms at rest. Vzz is the tensor's principal value of largest size. A coupling is the size of eQVzz/h, for the isotope's tabulated quadrupole moment Q (Stone, IAEA, INDC(NDS)-0833, 2021). A site's number counts its element's sites in the structure's order.", "Spin–orbit coupling is left out, which can move the gradients at and beside Au. In our tests it moved some heavy elements' by next to nothing, and Bi's in Bi₂Se₃ by over half.", "At Zr, Zn1, Zn2, Zn3 and Zn4, a coarser mesh of k-points may change the gradient by up to a quarter, or by 0.04 × 10²¹ V/m² where it is small."], "caution": "Some of these results are doubtful; see the notes after them.", "values": {"sites": {"Zr": {"Vzz_1e21_V_per_m2": -1.14, "asymmetry": 0.68, "isotope": "91Zr", "quadrupole_coupling_size_MHz": 4.87, "highest_NQR_line_MHz": 1.36}, "Au": {"Vzz_1e21_V_per_m2": 8.43, "asymmetry": 0.81, "Vzz_axis": "along b", "isotope": "197Au", "quadrupole_coupling_size_MHz": 112, "highest_NQR_line_MHz": 61.5}, "Zn1": {"Vzz_1e21_V_per_m2": 3.03, "asymmetry": 0.92, "isotope": "67Zn", "quadrupole_coupling_size_MHz": 8.93, "highest_NQR_line_MHz": 2.39}, "Zn2": {"Vzz_1e21_V_per_m2": -1.9, "asymmetry": 0.44, "isotope": "67Zn", "quadrupole_coupling_size_MHz": 5.62, "highest_NQR_line_MHz": 1.63}, "Zn3": {"Vzz_1e21_V_per_m2": 2.68, "asymmetry": 0.69, "isotope": "67Zn", "quadrupole_coupling_size_MHz": 7.89, "highest_NQR_line_MHz": 2.2}, "Zn4": {"Vzz_1e21_V_per_m2": 4.0, "asymmetry": 0.68, "isotope": "67Zn", "quadrupole_coupling_size_MHz": 11.8, "highest_NQR_line_MHz": 3.29}}}, "structure": {"cell": {"a": 5.17, "b": 12.232, "c": 6.672, "beta": 112.65}, "sites": [["Zr", "2a", 0, 0, 0], ["Au", "2c", 0, 0, 0.5], ["Zn", "2d", 0, 0.5, 0.5], ["Zn", "4e", 0.25, 0.25, 0], ["Zn", "8j", 0.0946, 0.3931, 0.2082], ["Zn", "8j", 0.1806, 0.1777, 0.3489]], "relaxed_in": "r²SCAN", "starting_structure": "a calculated one from the Alexandria database"}, "ground_state": {"method": "r²SCAN", "program": "dft", "energy_above_hull_meV_per_atom": 19, "magnetic_order": "none"}, "notes_on_the_results": {"notes": ["By Löwdin's projections in the DFT code, Au's d orbitals hold 9.74 electrons, and dxy + dx²−y² − (dxz + dyz)/2 − dz² is −0.03, with z along the axis of Vzz. These counts move charge from anions to cations, so they compare only between sites with like neighbours, and to about 0.03 electron. A positive imbalance makes Vzz more positive, but uneven p orbitals, which aren't counted, often outweigh it.", "The gradient at Au is less sure than the known error says. Those of linear gold(I) were 11 to 38% too small, and those of square-planar gold(III) up to 1.9 mm/s off, most of all where the measured one is near zero.", "Where the asymmetry is near 1, Vzz's sign and axis say little."]}, "run_times": {"this_property": ["r²SCAN single point with electric field gradients (13 atoms, 960 k-points): 75 s on 4 vCPUs (Intel Xeon).", "r²SCAN single point with electric field gradients on a coarser k-mesh as a check (13 atoms, 450 k-points): 35 s on 4 vCPUs (Intel Xeon).", "r²SCAN single point (13 atoms, 450 k-points): 25 s on 16 vCPUs (AMD EPYC).", "Together these used 14 vCPU-minutes."]}}